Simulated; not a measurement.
{"formula": "CsLaHgS3", "space_group": "Cmcm", "property": "orbital make-up of the electronic states", "method": {"name": "r²SCAN+rVV10, with Löwdin's projections of the states", "program": "our DFT code", "known_error": "In our tests on 61 crystals, our DFT code and VASP agreed within 0.05 eV on a centre and 1 point on a share nine times in ten, but another choice of orbitals often changes a share by 10 to 60% of itself, and typically moves a centre by 0.1 eV, or by 0.3 for an early metal's d and 0.7 for a metal's p."}, "notes": ["Our DFT code projects the states on free atoms' orbitals, made orthogonal by Löwdin's method, and our own script averages over energy, so counts and shares are approximate.", "A shell's centre is the mean energy of the middle 80% of its filled states, over all its element's atoms, and its marks are the means around their 10% and 90% points. Its count includes its share of the bonds, so a formally empty shell has one too.", "Energies are from the valence-band top, and states are counted down to −12 eV, or −17 for Cs 5p, La 5d, Hg 5d and S 3p. A shell may have gaps between its marks, so its centre is a mean and needn't be a level. Weight in a distant band can pull a mark far out, and the centre too.", "The shares of the highest filled and the lowest empty state are means over any states that are degenerate with them. Those within 0.3 eV can differ, since a flatter band nearby can outweigh that state.", "The empty d shell of Cs isn't projected on, so the other atoms' shares take in part of that weight.", "The d shell of La is wide enough to take in part of the neighbours' states, so its weight in the filled states can be too high.", "The f shell of La is empty in the free atom, so its count is mixed in from other states, and its weight in the filled states depends much on the projection.", "These states are calculated without spin–orbit coupling, which would split Cs 5p and Hg 5d.", "The remaining notes are on the crystal's structure and ground state.", "The gap in r²SCAN+rVV10 is typically 20 to 30% too narrow, by our tests."], "caution": "Some of these results are doubtful; see the notes after them.", "structure": {"cell": {"a": 4.309, "b": 15.192, "c": 11.081}, "sites": [["Cs", "4c", 0, 0.2625, 0.25], ["La", "4a", 0, 0, 0], ["Hg", "4c", 0, 0.5502, 0.25], ["S", "4c", 0, 0.9437, 0.25], ["S", "8f", 0, 0.3762, 0.5503]], "relaxed_in": "r²SCAN+rVV10", "starting_structure": "a calculated one from the Open Quantum Materials Database"}, "values": {"filled_shells": {"Cs 5p": {"electrons_per_atom": 6.0, "centre_eV": -7.43, "lower_mark_eV": -7.7, "upper_mark_eV": -7.1}, "La 5d": {"electrons_per_atom": 1.8, "centre_eV": null, "lower_mark_eV": null, "upper_mark_eV": -0.9}, "La 4f": {"electrons_per_atom": 0.2, "centre_eV": -0.72, "lower_mark_eV": -4.3, "upper_mark_eV": -0.2}, "Hg 5d": {"electrons_per_atom": 9.9, "centre_eV": -6.2, "lower_mark_eV": -6.5, "upper_mark_eV": -5.1}, "S 3p": {"electrons_per_atom": 4.9, "centre_eV": -1.29, "lower_mark_eV": -3.8, "upper_mark_eV": -0.3}}, "shares_within_0.3_eV_of_the_valence_band_top_percent": {"S 3p": 88, "Hg 5d": 4, "La 4f": 4, "La 5d": 1, "the rest": 3}, "shares_within_0.3_eV_of_the_conduction_band_bottom_percent": {"S 3p": 29, "La 5d": 4, "Hg 5d": 1, "the rest": 66}, "shares_of_the_highest_filled_state_percent": {"S 3p": 87, "La 4f": 6, "Hg 5d": 5, "the rest": 3}, "shares_of_the_lowest_empty_state_percent": {"S 3p": 25, "La 5d": 4, "Hg 5d": 1, "the rest": 70}}, "ground_state": {"method": "r²SCAN+rVV10", "program": "our DFT code", "energy_above_hull_meV_per_atom": 4, "magnetic_order": "none"}, "notes_on_the_results": {"notes": ["Part of La 5d lies far down, among the s bands, which pull its lower mark down to −11.3 eV, and can pull its centre too, which comes out at −2.99 eV, so neither is given as a value.", "The highest energy at which Cs 5p holds most of the states is −7.17 eV, and the next band begins 0.75 eV above that.", "The rest of the states lies in shells that aren't named, such as most elements' outer s, or in no orbital, as between the atoms. At the conduction-band bottom it is so large that the named shells are a poor description. Most metals' empty p shells aren't projected on, so their neighbours' counts and shares take in part of that weight."]}, "run_times": {"this_property": ["Our DFT code, r²SCAN+rVV10 single point with density of states (12 atoms, 108 k-points, 980-point k-mesh for the density of states): 53 s on 16 vCPUs (Intel Xeon)."]}}